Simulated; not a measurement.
{"property": "core-level binding energies and their shifts (XPS)", "surface": "bare Cu₂O(111)", "species": "CF3COOH (trifluoroacetic acid), after a reaction on the surface. It is split into C2F3O2 (bonded to the surface's Cu) and H (bonded to the surface's O). Within the adsorbate 1 O–H bond opened.", "structure_from": "r²SCAN+rVV10 in our DFT code relaxed it, after a search with a learned potential. That search was for the whole adsorbate and met this product on the way, so other products may lie lower, and the barrier to it wasn't calculated. In that functional it lies at -1.68 eV from the clean slab and the free adsorbate.", "series": ["Core levels of the products of the adsorption of the carboxylic acids, RCOOH, on bare Cu₂O(111), changing the group R", "Core levels of the products of the adsorption of CF3COOH on bare oxides, changing the oxide"], "slab": "The slab was cut from the bulk crystal, with 4 trilayers, of which the lowest 2 are held. Its back is bare and relaxed. Here its cell has 34 O, 64 Cu, 2 C, 3 F and H in all, on 1.24 nm², which makes 0.81 of the added species per nm². This is the stoichiometric face, whose singly bonded Cu have sunk sideways, 1.6 Å from their sites, and move easily. A face without them may be more stable, and wasn't tried. The clean face is metastable, as a rearranged form of a slab of 96 atoms lies about 0.1 eV lower in r²SCAN+rVV10.", "definition": "A binding energy is the energy that takes one electron out of that atom's core shell, with the other electrons relaxed and the nuclei held, as in the main line of an X-ray photoelectron spectrum (XPS). It counts from the clean face's vacuum level, with the substrate's own lines held where they are on the clean face, as spectra are aligned in practice. A measured spectrum counts from the sample's Fermi level, and so lies several eV lower, so it's the distances between the lines here, the substrate's included, that compare with one. A shift is this line less the other, so that a positive one is a higher binding energy. Its initial-state part is the change in the depth of the shell's Kohn–Sham level without a hole, and its final-state part is the rest, which is negative where the hole is better screened. Satellites, multiplets and vibrations are left out.", "method": "Plane-wave PAW DFT in VASP 6.6.1, in r²SCAN, HSE06 and PBEsol, all on that one structure, with a cutoff of 450 eV, real-space projectors, Gaussian smearing of 0.05 eV, the Γ point, and the Coulomb kernel cut off across the vacuum. The PAW files are O, Cu, C, F and H. Each energy is the difference of two self-consistent total energies, with and without the hole (ΔSCF). The hole is spherical and has no spin, and the rest of the core is frozen. The runs have no spin. The electron leaves the slab. Our own classical correction turns the thin slab, with a hole in every cell, into a thick solid with one hole. It treats the hole as a charge in a layered dielectric (after Komsa and Pasquarello, Phys. Rev. Lett. 110, 095505, 2013), whose permittivity is the slab's own answer to a field in r²SCAN. With a hole the bands' fillings are held, with few or no empty bands, so VASP's warnings of too few bands and of their order are expected. The energy is minimised until a step gains under 3 meV, or for at most 16 steps (twice, if those still gain over 30), in PBEsol from the ground state's orbitals, and then in each other functional from the last one's. That aims at the state which grows out of the ground state, though where the hole pulls an empty level down, electrons can drift into it. Charges are Bader's, from critic2, and count the hole's own. They're only a rough guide to a shift, since a hole makes its atom's basin swell, and the border between two atoms of one element moves easily. So a species' gain of Bader electrons overstates what the hole draws from the slab, most of all where its atom is bonded to the surface. A bond here is a distance within about 0.4 Å of the sum of two covalent radii.", "scale": "The calculation gives only differences, so each functional is made to match one measured line of each element, which no shift depends on: O 1s at 539.9 eV in H2O gas (as given by Ozaki et al., 2016); F 1s at 694.31 eV in HF gas (as given by Beach, 1985); C 1s at 290.84 eV in CH4 gas (as given by Wang and Chong, 2025); Cu 2p3/2 at 932.7 eV from the Fermi level in copper (as given by the X-Ray Data Booklet), with HSE06 made to match r²SCAN on Cu(hfac)(vtms) gas instead. ", "known_errors": "Our lab check was on OH, water and small molecules on oxides, half of them on TiO₂. r²SCAN missed 14 measured shifts between two lines of one element in one sample by 0.30 eV on average, or 11% of their mean size (HSE06 by 0.31 eV and PBEsol by 0.29 eV), and by 1.1 at most, and had the right sign in 14 of the 14 of 0.2 eV or more. It missed 4 distances between lines of unlike elements by 0.34 eV on average, or 0.16% (HSE06 by 0.26 eV and PBEsol by 0.53 eV), and by 0.5 at most. That met our own marks. It had no case like this one, with such a species on this sort of substrate, so these values' errors may be larger. A transition metal's own line in a compound is less sure: r²SCAN missed 6 measured shifts of Ti, Cr, Fe and Co between gases by 0.45 eV on average, or 18% (HSE06 by 0.30 eV). The scale of Cu is set in a metallic crystal, and carries over to other materials less well. On such scales r²SCAN's binding energies of gases were off from measurements by -0.1 to +0.1 eV for Sn, -1.2 to -0.3 eV for Ti, -1.1 to -0.3 eV for Cr, +0.3 to +0.4 eV for Fe and +0.2 to +0.9 eV for Co (at most 0.3%), and no other element was tested. A distance between such a line and another element's has that error too, and shifts between like compounds should be surer. On the molecules by which we chose the PAW files, r²SCAN's shifts differed on average from those of all-electron PySCF, whose whole core relaxes, by 0.03 eV for O (2%; 8 molecules; 0.05 eV in the final-state part alone), 0.03 eV for F (3%; 8 molecules; 0.01 eV in the final-state part alone), 0.05 eV for C (1%; 10 molecules; 0.03 eV in the final-state part alone) and 0.09 eV for Cu (16%; 3 molecules; 0.10 eV in the final-state part alone). In tests on a few insulators and semiconductors, a line moved by 0.03 eV on average and 0.16 at most with the holes twice as far apart, at the same coverage (21 holes, in PBEsol); by 0.03 eV on average and 0.10 at most with a thicker slab (9 holes, in PBEsol); by 0.01 eV on average and 0.08 at most with a finer k-mesh (15 holes, in PBEsol); by 0.03 eV on average and 0.13 at most with a cutoff of 600 eV and exact projectors (9 holes, in r²SCAN). Between our thin slabs of one compound, the distance of the substrate's own lines from each other varies by up to about 0.4 eV (0.7 in SrTiO₃). No shift of a surface species from a free molecule was checked against measurements, and such a one also has the error of the face's vacuum level. The lines are for this coverage, and include the field of the species in the other cells. In three PBEsol tests outside metals, a quarter of the coverage moved a line by 0.14 to 0.37 eV, or 14 to 27% of the species' change to the vacuum level. A line also depends on its structure: bonds 0.02 Å shorter moved one molecule's Hf 4f by 0.22 eV.", "doubts_on_the_structure": ["Its slab is in a rearranged form, 0.1 eV below that of the clean face whose lines are given here, and its energy counts from that lower one."], "substrate": {"about": "Its own lines are of a hole on one atom near the clean slab's middle, which is only 4 Å under its outermost atoms, moved by their initial-state shifts to the mean of that element's atoms there.", "binding_energy_eV": {"Cu 2p3/2": {"r²SCAN": 937.39, "HSE06": 937.46, "PBEsol": 937.4}, "O 1s": {"r²SCAN": 535.73, "HSE06": 535.67, "PBEsol": 536.01}}, "standard_deviation_of_those_atoms'_levels_in_r²SCAN_eV": {"Cu": 0.1, "O": 0.0}, "electronic_permittivity_in_the_slab's_middle_in_r²SCAN": 9.5, "change_of_the_vacuum_level_from_the_clean_face's_in_r²SCAN_eV": 0.51}, "lines": [{"line": "O 1s", "atom": "O1", "which_is": "O in C2F3O2, bonded to C, and to Cu of the surface", "atoms_like_it_with_itself": 1, "bond_lengths_ang": {"C": [1.26], "surface Cu": [1.84]}, "height_over_the_clean_face's_outermost_heavy_atom_ang": 1.2, "binding_energy_eV": {"r²SCAN": 537.31, "HSE06": 537.26, "PBEsol": 537.36}, "shifts": [{"from": "the substrate's own line", "eV": {"r²SCAN": 1.57, "HSE06": 1.59, "PBEsol": 1.35}, "initial-state_part_in_r²SCAN_eV": -0.13, "final-state_part_in_r²SCAN_eV": 1.7}, {"from": "free CF3COOH's O bonded to C", "eV": {"r²SCAN": -2.16, "HSE06": -2.24, "PBEsol": -2.12}, "initial-state_part_in_r²SCAN_eV": 0.17, "final-state_part_in_r²SCAN_eV": -2.33}], "in_r²SCAN": {"bader_charge_without_and_with_the_hole_e": [-1.2, -0.71], "species'_gain_of_bader_electrons_with_the_hole": 0.23, "correction_for_the_hole's_images_already_included_eV": 2.65}}, {"line": "F 1s", "atom": "F2", "which_is": "F in C2F3O2, bonded to C", "atoms_like_it_with_itself": 3, "bond_lengths_ang": {"C": [1.34]}, "height_over_the_clean_face's_outermost_heavy_atom_ang": 3.8, "doubt": "Its energy was slow to settle, probably as electrons drifted into a level that the hole pulls down. So every functional's value may include some or all of that transfer, and a measured line may be split, or lie higher. ", "binding_energy_eV": {"r²SCAN": 692.84, "HSE06": 692.9, "PBEsol": 692.81}, "shifts": [{"from": "free CF3COOH's F bonded to C", "eV": {"r²SCAN": -1.74, "HSE06": -1.72, "PBEsol": -1.72}, "initial-state_part_in_r²SCAN_eV": -0.59, "final-state_part_in_r²SCAN_eV": -1.15}], "in_r²SCAN": {"bader_charge_without_and_with_the_hole_e": [-0.66, 0.08], "species'_gain_of_bader_electrons_with_the_hole": 0.15, "correction_for_the_hole's_images_already_included_eV": 3.14}}, {"line": "C 1s", "atom": "C3", "which_is": "C in C2F3O2, bonded to 2 O and C", "atoms_like_it_with_itself": 1, "bond_lengths_ang": {"O": [1.24, 1.26], "C": [1.55]}, "height_over_the_clean_face's_outermost_heavy_atom_ang": 2.1, "doubt": "Its energy was slow to settle, probably as electrons drifted into a level that the hole pulls down. So every functional's value may include some or all of that transfer, and a measured line may be split, or lie higher. ", "binding_energy_eV": {"r²SCAN": 293.03, "HSE06": 293.61, "PBEsol": 292.94}, "shifts": [{"from": "free CF3COOH's C bonded to 2 O and C", "eV": {"r²SCAN": -3.37, "HSE06": -3.04, "PBEsol": -3.3}, "initial-state_part_in_r²SCAN_eV": -0.47, "final-state_part_in_r²SCAN_eV": -2.9}], "in_r²SCAN": {"bader_charge_without_and_with_the_hole_e": [1.77, 0.55], "species'_gain_of_bader_electrons_with_the_hole": 0.52, "correction_for_the_hole's_images_already_included_eV": 2.49}}, {"line": "O 1s", "atom": "O4", "which_is": "O in C2F3O2, bonded to C", "atoms_like_it_with_itself": 1, "bond_lengths_ang": {"C": [1.24]}, "hydrogen_bonds": ["accepted from O, 1.45 Å from the H"], "height_over_the_clean_face's_outermost_heavy_atom_ang": 2.1, "doubt": "Its energy was slow to settle, probably as electrons drifted into a level that the hole pulls down. So every functional's value may include some or all of that transfer, and a measured line may be split, or lie higher. ", "binding_energy_eV": {"r²SCAN": 537.04, "HSE06": 537.05, "PBEsol": 537.08}, "shifts": [{"from": "the substrate's own line", "eV": {"r²SCAN": 1.31, "HSE06": 1.38, "PBEsol": 1.07}, "initial-state_part_in_r²SCAN_eV": -0.58, "final-state_part_in_r²SCAN_eV": 1.89}, {"from": "free CF3COOH's O bonded to C", "eV": {"r²SCAN": -2.42, "HSE06": -2.44, "PBEsol": -2.4}, "initial-state_part_in_r²SCAN_eV": -0.28, "final-state_part_in_r²SCAN_eV": -2.14}], "in_r²SCAN": {"bader_charge_without_and_with_the_hole_e": [-1.2, -0.69], "species'_gain_of_bader_electrons_with_the_hole": 0.26, "correction_for_the_hole's_images_already_included_eV": 2.71}}, {"line": "C 1s", "atom": "C5", "which_is": "C in C2F3O2, bonded to 3 F and C", "atoms_like_it_with_itself": 1, "bond_lengths_ang": {"F": [1.33, 1.34, 1.34], "C": [1.55]}, "height_over_the_clean_face's_outermost_heavy_atom_ang": 3.5, "doubt": "Its energy was slow to settle, probably as electrons drifted into a level that the hole pulls down. So every functional's value may include some or all of that transfer, and a measured line may be split, or lie higher. ", "binding_energy_eV": {"r²SCAN": 297.02, "HSE06": 297.32, "PBEsol": 296.84}, "shifts": [{"from": "free CF3COOH's C bonded to 3 F and C", "eV": {"r²SCAN": -2.12, "HSE06": -2.06, "PBEsol": -2.07}, "initial-state_part_in_r²SCAN_eV": -0.65, "final-state_part_in_r²SCAN_eV": -1.47}], "in_r²SCAN": {"bader_charge_without_and_with_the_hole_e": [1.89, 0.94], "species'_gain_of_bader_electrons_with_the_hole": 0.2, "correction_for_the_hole's_images_already_included_eV": 3.03}}, {"line": "Cu 2p3/2", "atom": "Cu6", "which_is": "surface Cu bonded to O, and to O of the species", "atoms_like_it_with_itself": 1, "bond_lengths_ang": {"O": [1.85], "species O": [1.84]}, "height_over_the_clean_face's_outermost_heavy_atom_ang": -0.6, "binding_energy_eV": {"r²SCAN": 937.59, "HSE06": 937.64, "PBEsol": 937.6}, "shifts": [{"from": "the substrate's own line", "eV": {"r²SCAN": 0.19, "HSE06": 0.18, "PBEsol": 0.2}, "initial-state_part_in_r²SCAN_eV": -0.13, "final-state_part_in_r²SCAN_eV": 0.32}], "in_r²SCAN": {"bader_charge_without_and_with_the_hole_e": [0.58, 1.14], "correction_for_the_hole's_images_already_included_eV": 2.25}}, {"line": "O 1s", "atom": "O7", "which_is": "surface O bonded to H and 3 Cu", "atoms_like_it_with_itself": 1, "bond_lengths_ang": {"H": [1.04], "Cu": [1.84, 1.87, 1.89]}, "hydrogen_bonds": ["donated to O, 1.45 Å from the H"], "height_over_the_clean_face's_outermost_heavy_atom_ang": -0.2, "binding_energy_eV": {"r²SCAN": 537.05, "HSE06": 537.03, "PBEsol": 537.22}, "shifts": [{"from": "the substrate's own line", "eV": {"r²SCAN": 1.32, "HSE06": 1.36, "PBEsol": 1.21}, "initial-state_part_in_r²SCAN_eV": 0.49, "final-state_part_in_r²SCAN_eV": 0.83}], "in_r²SCAN": {"bader_charge_without_and_with_the_hole_e": [-1.22, -0.8], "correction_for_the_hole's_images_already_included_eV": 2.3}}], "agreement_of_the_functionals": {"shifts_whose_sign_they_agree_on": 9, "shifts_whose_sign_they_disagree_on": 0, "their_mean_span": "0.14 eV, or 8% of the shifts' mean size"}, "clean_face's_top_atoms'_binding_energies_in_r²SCAN_eV": ["O bonded to 3 Cu, 0.0 Å deep: 535.11", "Cu bonded to 2 O, 0.7 Å deep: 937.66", "O bonded to 4 Cu, 1.1 Å deep: 536.13", "Cu bonded to O, 1.2 Å deep: 937.54", "O bonded to 4 Cu, 2.5 Å deep: 535.58"], "structure": {"about": "In Å, with z along the outward normal. The atoms with lines are numbered, and the rest of the species and the slab's nearest atoms follow.", "cell_ang": [[11.965, 0.0, 0.0], [-5.982, 10.362, 0.0], [0.0, 0.0, 24.0]], "atoms": ["O1 0.00 0.00 0.00", "F2 0.37 0.83 2.56", "C3 -0.78 -0.43 0.90", "O4 -1.93 -0.88 0.82", "C5 -0.13 -0.38 2.30", "Cu6 -0.02 0.18 -1.83", "O7 -2.96 -1.19 -1.42", "F 0.88 -1.27 2.35", "F -1.00 -0.69 3.26", "H -2.62 -1.09 -0.44", "Cu -4.33 -2.33 -1.92", "O 0.32 0.36 -3.63", "Cu -2.82 0.54 -2.13", "Cu -1.46 -2.06 -2.19", "Cu -1.21 -0.41 -4.34", "Cu -1.06 2.88 -1.95", "Cu 1.94 2.46 -1.82", "Cu 0.38 2.08 -4.32", "Cu 1.81 -0.50 -4.33", "Cu 1.72 -2.51 -1.83", "O 0.52 3.36 -1.22", "Cu -4.19 -0.29 -4.38", "O 0.05 -3.12 -2.30", "Cu -6.14 -0.69 -2.33", "Cu -2.70 -2.90 -4.37", "Cu -8.56 -0.29 -1.83", "O -2.80 2.37 -2.30"]}, "run_times": ["the ground state of a slab in VASP, in PBEsol and then r²SCAN and then HSE06, with its answer to a field (104 atoms): 2,344 s on 16 vCPUs (Intel Xeon).", "a core hole of a slab in VASP, in PBEsol and then r²SCAN and then HSE06, 7 runs (104 atoms): 1,597 to 2,955 s each on 16 vCPUs (AMD EPYC, Intel Xeon)."]}